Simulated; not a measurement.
{"formula": "ZnV2O6", "space_group": "C2/c", "property": "band gap", "method": {"name": "HSE06, without phonons or spin–orbit coupling, but for the values that name the coupling", "program": "dft", "known_error": "In our tests on 25 oxides of early transition metals to which it gave 2 to 4 eV, HSE06 missed the measured gap, mostly an edge of absorption, by 0.4 eV on average, and was usually too wide."}, "notes": ["HSE06's band edges were sought on its k-mesh, at points where the ground state's bands lie at or near their edges, and where its own levels pointed to a narrower gap. So a place that symmetry doesn't fix is usually taken from those bands, and is only rough.", "Coordinates of k are in the reciprocal axes of the conventional cell."], "caution": "The crystal's structure or ground state is in some doubt; see the notes after the results.", "values": {"band_gap_eV": 3.62, "gap_type": "indirect", "valence_top_at": "near k = (0.14, 0, 0.16)", "conduction_bottom_at": "near k = (0.17, 0, 0.3)", "least_direct_gap_eV": 3.66, "least_direct_gap_at": "near k = (0.15, 0, 0.23)", "band_gap_with_spin_orbit_eV": 3.62}, "measured": ["Measured on ZnV2O6 (C2/m): band gap 2.09 eV (powder, diffuse reflectance).", "Measured on ZnV2O6 (C2/m): smallest direct gap 2.6 eV (powder, diffuse reflectance)."], "structure": {"cell": {"a": 10.151, "b": 8.349, "c": 4.954, "beta": 118.05}, "sites": [["Zn", "4e", 0, 0.2485, 0.25], ["V", "8f", 0.2443, 0.418, 0.0575], ["O", "8f", 0.1332, 0.4293, 0.556], ["O", "8f", 0.1344, 0.0735, 0.5564], ["O", "8f", 0.1382, 0.2491, 0.04]], "relaxed_in": "r²SCAN", "starting_structure": "a calculated one from the Open Quantum Materials Database"}, "ground_state": {"method": "r²SCAN", "program": "dft", "energy_above_hull_meV_per_atom": 51, "band_gap_eV": 2.47, "magnetic_order": "none"}, "notes_on_the_results": {"notes": ["At their nearest, the two edges' k-points lie 0.21 Å⁻¹ apart.", "Spin–orbit coupling doesn't change the gap in r²SCAN on this structure, and so is taken not to change HSE06's.", "The remaining notes are on the crystal's structure and ground state.", "Another structure of this formula, one from the Materials Project in space group C2/m, lies 46 meV per atom below the crystal."]}, "run_times": {"this_property": ["HSE06 single point with band energies (18 atoms, 45 k-points, bands at 9 k-points): 22 s on 16 vCPUs (AMD EPYC).", "r²SCAN+SOC single point with band energies (18 atoms, 45 k-points, with a search for the band edges over many further k-points): 15 s on 16 vCPUs (AMD EPYC).", "Together these used 9.9 vCPU-minutes.", "Of these, the runs added for a study of the band edges with spin–orbit coupling (methods run: r²SCAN+SOC) used 4.0 vCPU-minutes.", "A calculation may also rest on runs that weren't added for it."]}}